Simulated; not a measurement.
{"material": "amorphous Al₈₇Y₈Hf₅ oxide", "family": "amorphous high-κ oxides", "design": {"base": "Al", "second": "Y", "second_percent": 8, "third": "Hf", "third_percent": 5, "fourth": null, "fourth_percent": 0, "nitrogen": 0}, "nominal_atomic_percent": {"Al": 34.46, "Hf": 1.98, "O": 60.4, "Y": 3.17}, "method": "The learned potential PET-MAD-S 1.6 cooled 6 melts of about 101 atoms (starting temperature 2900 to 3600 K) at 64 to 78 K/ps, with its pressure corrected to DFT's, to 45% of their starting temperature, and then to 300 K in a few ps. r²SCAN+rVV10 then relaxed each glass's atoms and volume at 0 K. Springs kept the hot anions from pairing. So fast a quench leaves more disorder than a real glass has, and the composition may really crystallise or unmix. VASP then calculated the cells in r²SCAN+rVV10 at one k-point, without spin. A cell counts as relaxed if no force is over 0.15 eV/Å. A learned potential proposes how the ions follow a strain or a field, and directions in which it slides are pinned. That can leave one cell's modulus a fifth too high. The moduli are Voigt's averages, an upper bound. Neighbours are counted within 1.32 times the cation's usual distance to its three nearest anions, and their means are over the cations. The mean bond length averages each kind of bond's median. The formation energy is from the elements' crystals and molecules, whose runs had their own cutoff and k-meshes, with no correction. The electrons' responses are plain r²SCAN's. The spectrum is of independent electrons on a finer mesh, with the empty bands raised by HSE06's shift. Tauc's line is fitted where α is 30,000 to 200,000 per cm, and no gap is given where it ends well below the cells' lowest transitions. The index is at 633 nm, from ε∞ in a finite field, with that spectrum's dispersion.", "check_against_measurements": {"summary": "Against measurements on dense films and bulk glasses of oxides and oxynitrides, this method's mean error, and its root-mean-square error in a change, were: density 1% low and 5% (45 cases); Young's modulus 18% low and 21% (29 cases); index 1% high and 3% (34 cases); dielectric constant κ 3% low and 37% (76 cases); Tauc gap 13% low and 23% (31 cases, and 1 with no value). Over amorphous materials of all sorts, they were 1% high and 2% for 50 bond lengths, and 1% high and 13% for 53 coordination numbers. No formation energy or thermal conductivity was compared.", "properties": {"density": {"bar": "met", "least_change_taken_as_resolved": "12%"}, "Young's modulus": {"bar": "missed, with an error in a change of 21% (23% among films), against a bar of 11% and 64% for predicting no change", "least_change_taken_as_resolved": "26%"}, "refractive index": {"bar": "missed, with an error in a change of 4.1% among films, against a bar of 3.5% and 19% for predicting no change", "least_change_taken_as_resolved": "7%"}, "dielectric constant κ": {"bar": "missed, with an error in a change of 37% (45% among films), against a bar of 15% and 90% for predicting no change", "least_change_taken_as_resolved": "57%"}, "Tauc gap": {"bar": "missed, with an error in a change of 23%, against a bar of 9% and 39% for predicting no change", "least_change_taken_as_resolved": "26%"}, "mean bond length": {"bar": "missed, with an error in a change of 2.7% among films, against a bar of 2% and 22% for predicting no change", "least_change_taken_as_resolved": "4%"}, "mean coordination number": {"bar": "missed, with an error in a change of 13% (15% among films), against a bar of 10% and 69% for predicting no change", "least_change_taken_as_resolved": "17%"}}}, "density_g_per_cm3": {"mean": 3.753, "standard_error": 0.029, "cells": 6}, "youngs_modulus_gpa": {"mean": 151.746, "standard_error": 8.261, "cells": 6}, "refractive_index": {"mean": 1.72, "standard_error": 0.005, "cells": 4}, "static_dielectric_constant": {"mean": 9.638, "standard_error": 0.288, "cells": 4}, "tauc_gap_ev": {"mean": 5.824, "standard_error": 0.116, "cells": 4}, "mean_coordination": {"mean": 4.804, "standard_error": 0.034, "cells": 6}, "mean_bond_length_angstrom": {"mean": 1.88, "standard_error": 0.003, "cells": 6}, "formation_energy_ev_per_atom": {"mean": -3.304, "standard_error": 0.007, "cells": 6}, "reuss_lower_bound_on_youngs_modulus_gpa": 141.859, "neighbours": {"Al": {"O": {"number": 4.565, "median_distance_angstrom": 1.804}}, "Hf": {"O": {"number": 5.917, "median_distance_angstrom": 2.08}}, "O": {"Al": {"number": 2.607, "median_distance_angstrom": 1.804}, "Hf": {"number": 0.194, "median_distance_angstrom": 2.08}, "Y": {"number": 0.35, "median_distance_angstrom": 2.338}}, "Y": {"O": {"number": 6.737, "median_distance_angstrom": 2.338}}}, "spectrum": {"note": "Near and below the gap it includes the defect states that so fast a quench leaves.", "photon_energy_ev": [4.8, 5.3, 5.8, 6.3, 6.8, 7.3, 7.8, 8.3, 8.8], "epsilon_2": [0.0, 0.002, 0.025, 0.123, 0.295, 0.613, 1.021, 1.463, 1.888]}, "notes_on_the_results": {"remarks": ["HSE06's highest filled and lowest empty levels at Γ, which may be a defect's, lie 5.36, 5.44, 5.50, 5.32 eV apart in the cells. It puts the six levels on each side of the gap 1.18 eV further apart, on average, than r²SCAN does.", "Tauc's line is fitted to the cells' mean r²SCAN spectrum of independent electrons, raised by that much, where α is 30,000 to 200,000 cm⁻¹. α first reaches 10,000 cm⁻¹ at 6.05 eV and 100,000 cm⁻¹ at 7.25 eV.", "The cells' own indices are 1.716, 1.721, 1.735, 1.709, and those cells' mean density is 3.725 g/cm³."]}, "run_times": ["melt and quench on the learned potential PET-MAD-S 1.6 (with VASP's single points, to correct its pressure), 6 runs (101 atoms): 5,265 to 5,529 s each on 4 vCPUs (AMD EPYC).", "r²SCAN+rVV10 relaxation in VASP, 6 runs (101 atoms): 196 to 526 s each on 16 vCPUs (AMD EPYC, Intel Xeon).", "r²SCAN response to a field in VASP, 4 runs (101 atoms): 630 to 1,263 s each on 16 vCPUs (AMD EPYC, Intel Xeon).", "r²SCAN+rVV10 force constants in VASP, 4 runs (101 atoms): 474 to 928 s each on 16 vCPUs (AMD EPYC, Intel Xeon).", "r²SCAN+rVV10 elastic constants in VASP, 6 runs (101 atoms): 639 to 955 s each on 16 vCPUs (AMD EPYC).", "HSE06 levels in VASP, 4 runs (101 atoms): 120 to 206 s each on 16 vCPUs (AMD EPYC, Intel Xeon).", "r²SCAN optical spectrum in VASP, 4 runs (101 atoms): 358 to 676 s each on 16 vCPUs (AMD EPYC, Intel Xeon)."]}